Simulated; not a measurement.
{"property": "capture of carriers at a defect's level", "host": "4H-SiC", "formula": "SiC", "space_group": "P6_3mc", "defect": "Cl on a site of C", "symbol": "Cl_C", "level": "(0/-1)", "lies_on": "the hexagonal site of C", "series": ["Capture at the levels of Cl_C in 4H-SiC", "Capture at the (0/-1) level of Cl_C in 4H-SiC, alone and with a neighbouring defect", "Capture at the (0/-1) level of defects on a site of C in 4H-SiC", "Capture at the (0/-1) level of Cl on a group-IV site, in several hosts"], "method": "Every value is calculated by DFT, and not measured, in our plane-wave PAW DFT code. Each is under its method's name: the screened hybrid HSE06; DD-r²SCAN, which is r²SCAN with a share of 1/ε∞ = 0.151 of unscreened exact exchange; the middle-range hybrid HISS; or plain r²SCAN, whose gap is too narrow. The cell has 160 sites, on r²SCAN's lattice, with a shifted 2×2×2 k-mesh and smooth cutoffs centred on 390 eV (HSE06, DD-r²SCAN, HISS and r²SCAN). Each charge's start came from a search of many sites, shapes and spins in r²SCAN and HSE06, on an earlier build. HSE06 relaxed those starts. To find two states that a downhill path joins, one charge's structure is then given the other charge and relaxed. Each method relaxed both states at those spins, and followed each along the line through the minima, with closed shells kept unpolarised. Lower electronic states were searched for at both minima's structures, and not at the other points. The points take a looser SCF tolerance than the default, which moved a test's energy by under 0.2 meV. Where the carrier leaves its orbital on the defect, the difference of the two curves is extended as a straight line. Levels have Kumagai and Oba's correction (Phys. Rev. B 89, 195205), and count from that method's own band edges. The ions beyond the cell are added, as a second vibration that a point charge displaces, to the relaxation energies, Huang–Rhys factors, light, barriers and cross-sections. Cross-sections follow Alkauskas, Yan and Van de Walle (Phys. Rev. B 90, 075202), on each method's anharmonic curves. All take HSE06's electron–phonon coupling with the bands within 26 meV of the edge, uncorrected for the cell's charge, and a point charge's Sommerfeld factor at HSE06's harmonic mean mass. That analysis is by our own code. There is no spin–orbit coupling, dispersion term, vibrational entropy or narrowing of the gap by vibrations.", "lab_check": {"result": "This kind missed most of the marks that were set before it was compared with measurements. Only its levels passed. The figures are HSE06's, mostly for Si, Ge and GaN, and no gate oxide or silicon nitride was checked.", "levels": "Passed in HSE06 and DD-r²SCAN, and missed in the other two. 55 of 57 were found, and missed by 0.13 eV on average (10% of the gap), and by up to 0.67. DD-r²SCAN's missed by 0.13, HISS's by 0.18 and r²SCAN's by 0.28. Differences within a host missed by 0.14 eV, which is 90% of their mean size, though those over 0.2 eV had the right sign in 93% of pairs. The only three in oxides (Ga₂O₃ and ZnO) were all about 0.4 eV too shallow (34 to 71% of their depth). HSE06's gaps of GaN and AlN are 8% too narrow, and the other hybrids' 5 to 16% too wide. Oxides' gaps may be further off.", "relaxation_energies": "Missed. 20 were too large by 0.17 eV on average (53% of the measured mean), as an offset and not a factor, and the other hybrids' were larger still. In GaN about 0.07 eV of that comes from how the measured ones are defined. Changes within a host were good to 28%, and those over 0.1 eV had the right sign in 96% of pairs. Ten phonon energies were 37% too low, largely as they leave out the ions beyond the cell.", "light": "Missed. All 16 energies were too low, by 0.45 eV on average (17%; DD-r²SCAN's missed by 12% and HISS's by 11%) and by up to 1.3 in ZnO, though changes over 0.2 eV within a host all had the right sign. Ten widths in GaN were within 11% on average, but their order was unreliable.", "cross_sections": "Missed badly. 30 of 44 got a value. The 16 that release under three times their relaxation energy were off by a median factor of 10, and by up to 10⁵. The other 14 were off by a median factor of about 6,000, and by up to 10¹⁰ or more, nearly all too low, as were all 7 at attractive centres.", "barriers": "Missed. The cross-sections' own had a value for only 11, which missed by 0.02 eV on average, or as much as their size. Of the 16 classical barriers on the curves, 8 were under 0.1 eV, and the rest were 0.12 to 2.3 eV. So a high barrier or a small cross-section here doesn't show that the real capture is slow."}, "known_error": "A random sample, of 69 levels of 25 defects, was repeated in HSE06 in a cell about twice as large, at one k-point. In gaps over 2 eV the levels moved by 0.3% of the gap on average, the relaxation energies by 1.5% of their mean and the barriers by 5% of theirs. In narrower gaps those were 1.3%, 7% and 27%, the last mostly in a few cases. Cross-sections typically moved under twofold, but at worst by over 10⁵ (in Ge). By the later, fuller set of those repeats, about one in nine distances between the minima, and one in seven Huang–Rhys factors, moved by 10% or more. Searching 26 crossings in all coordinates changed their barriers by about 20% of their mean, and lowered 5 by over 0.1 eV. In a small cell, VASP's HSE06 repeated 172 sums of the two relaxation energies to 0.3% of their mean in the wider gaps, and to 0.5% in the narrower. In one more it ended in another electronic state, and was 55% higher. A barrier that rests on an extended curve is rough. Searching 61 defects again, with three times the random moves, found a lower state at 7 of their 183 stable charges (4%).", "definitions": "Q is the mass-weighted distance along the straight line from the higher charge's minimum (x = 0) to the lower's (x = 1). A charge's relaxation energy is its energy at the other's structure above its own minimum. Its phonon energy is from the cell's curvature along Q about that minimum, and its Huang–Rhys factor counts the phonons in its relaxation. A barrier on the curves is the least classical energy at which the two states meet, with the carrier at its band's edge. Tunnelling or a crossing off the line can make a real activation energy far lower, and a repulsive centre's field adds to it. Marcus's is (released − λ)²/4λ, for the mean relaxation energy λ, where the two are within twofold. A capture is inverted if it releases more than the final charge's relaxation energy. Light's energies are vertical ones, between the level and that band's edge. They're given where they lie in the gap and both charges keep the carrier on the defect, and don't show that it glows. A width is at half height, for a Gaussian. It takes one vibration along the line for all those in the cell, and so is narrower than they would give wherever soft and stiff ones both take part. A cross-section is for direct capture by many phonons alone, into one final structure, and is the coefficient over √(3kT/m), with the density-of-states mass. It leaves out capture through excited or hydrogen-like states, other vibrations, Auger capture and light, so a real one can be far larger. The carrier is taken to be in its band, though many oxides trap holes by themselves. A host's atom between the sites, with an empty site beside it, has sometimes just swung aside by about 1 Å, with its bonds whole. A small v is a vacancy.", "notes_with_values_in_HSE06_unless_they_name_another_method": ["Some of these results are doubtful; see the notes after them."], "band_gap_eV": {"HSE06": 3.14, "DD-r²SCAN": 3.5, "HISS": 3.68, "r²SCAN": 2.61}, "level_above_valence_band_eV": {"HSE06": 2.81, "DD-r²SCAN": 2.99, "HISS": 3.21, "r²SCAN": 2.41}, "distance_between_the_minima_u½Å": {"HSE06": 1.02, "DD-r²SCAN": 1.03, "HISS": 1.04, "r²SCAN": 1.01}, "longest_move_of_an_atom_Å": {"HSE06": 0.13, "DD-r²SCAN": 0.13, "HISS": 0.13, "r²SCAN": 0.13}, "part_of_each_relaxation_energy_from_ions_beyond_the_cell_eV": 0.09, "states": [{"charge": 0, "net_spin_μB": 1, "structure_in_HSE06": "One Cl lies on a 4-fold site of C, with 4 Si at 2.20 to 2.62 Å. Of the host's other atoms, these have drawn together: Si–Si from 3.08 to 2.48 Å, Si–Si from 3.08 to 2.49 Å and Si–Si from 3.08 to 2.48 Å.", "relaxation_energy_eV": {"HSE06": 0.55, "DD-r²SCAN": 0.6, "HISS": 0.64, "r²SCAN": 0.51}, "phonon_energy_meV": {"HSE06": 58, "DD-r²SCAN": 61, "HISS": 63, "r²SCAN": 58}, "Huang_Rhys_factor": {"HSE06": 8.7, "DD-r²SCAN": 9.1, "HISS": 9.5, "r²SCAN": 8.0}}, {"charge": -1, "net_spin_μB": 0, "structure_in_HSE06": "One Cl lies on a 4-fold site of C, with 4 Si at 2.18 to 2.65 Å. Of the host's other atoms, these have drawn together: Si–Si from 3.08 to 2.48 Å, Si–Si from 3.08 to 2.48 Å, Si–Si from 3.08 to 2.48 Å, Si–Si from 3.08 to 2.48 Å and Si–Si from 3.08 to 2.50 Å, and 1 more pairs.", "relaxation_energy_eV": {"HSE06": 0.44, "DD-r²SCAN": 0.48, "HISS": 0.53, "r²SCAN": 0.42}, "phonon_energy_meV": {"HSE06": 60, "DD-r²SCAN": 62, "HISS": 65, "r²SCAN": 58}, "Huang_Rhys_factor": {"HSE06": 6.7, "DD-r²SCAN": 7.1, "HISS": 7.5, "r²SCAN": 6.3}}], "electron_capture": {"reaction": "Cl_C(0) + e⁻ → Cl_C(-1)", "centre": "neutral", "energy_released_eV": {"HSE06": 0.33, "DD-r²SCAN": 0.51, "HISS": 0.47, "r²SCAN": 0.2}, "barrier_on_the_curves_eV": {"HSE06": 0.01, "DD-r²SCAN": 0.0, "HISS": 0.0, "r²SCAN": 0.04}, "Marcus's_barrier_eV": {"HSE06": 0.02, "DD-r²SCAN": 0.0, "HISS": 0.01, "r²SCAN": 0.04}, "absorbed_light_that_frees_the_carrier_eV": {"HSE06": 0.88, "DD-r²SCAN": 1.1, "HISS": 1.11, "r²SCAN": 0.7}, "no_cross_section": "No usable electron–phonon coupling was obtained."}, "hole_capture": {"reaction": "Cl_C(-1) + h⁺ → Cl_C(0)", "centre": "attractive", "energy_released_eV": {"HSE06": 2.81, "DD-r²SCAN": 2.99, "HISS": 3.21, "r²SCAN": 2.41}, "barrier_rests_on_an_extended_curve_in": "HSE06, DD-r²SCAN, HISS and r²SCAN", "barrier_on_the_curves_eV": {"HSE06": "over 2.5", "DD-r²SCAN": "over 2.5", "HISS": "over 2.5"}, "Marcus's_barrier_eV": {"HSE06": "over 2.5", "DD-r²SCAN": "over 2.5", "HISS": "over 2.5", "r²SCAN": 2.06}, "emitted_light_eV": {"HSE06": 2.26, "DD-r²SCAN": 2.4, "HISS": 2.57, "r²SCAN": 1.9}, "its_width_at_0_K_eV": {"HSE06": 0.48, "DD-r²SCAN": 0.51, "HISS": 0.53}, "absorbed_light_that_frees_the_carrier_eV": {"DD-r²SCAN": 3.48}, "doubts_on_the_cross_section": "In HSE06 the capture releases over three times its relaxation energy, where one vibration gives far too little, and other routes usually take over. The coupling along the line is very weak, as it is where symmetry forbids it, so other vibrations, or a band just past the edge, may carry the capture. An attractive centre often captures much faster through its hydrogen-like states.", "direct_multiphonon_cross_section_at_300_K_cm²": {"HSE06": "under 1e-24", "DD-r²SCAN": "under 1e-24", "HISS": "under 1e-24", "r²SCAN": "under 1e-24"}, "in_HSE06": {"coupling_eV_per_u½Å": 0.0003, "coupling_taken_at": "Cl_C(0)", "Sommerfeld_factor_at_300_K": 13.0}}, "agreement_between_methods": {"the_level_lies": {"in the gap's upper half": "HSE06, DD-r²SCAN, HISS and r²SCAN"}, "the_lower_barrier_on_the_curves_is": {"the electron's": "HSE06, DD-r²SCAN, HISS and r²SCAN"}, "the_electron's_capture_is": {"not inverted": "HSE06, HISS and r²SCAN", "inverted": "DD-r²SCAN"}, "the_hole's_capture_is": {"inverted": "HSE06, DD-r²SCAN, HISS and r²SCAN"}, "range_of_λ_among_the_hybrids_as_percent_of_its_mean": 15}, "atoms_in_HSE06": {"orbital_that_takes_the_carrier": "By Löwdin's projections at x = 0.5 and one k-point, which can make like atoms differ, it has 34% on Si3 (mostly p), and 19% on the half of the atoms that is furthest from the defect.", "bonds_and_near_distances_that_change_most_Å_from_0_to_-1": ["Si4–Si3 2.634 → 2.476", "Si3–Si6 2.636 → 2.479", "Si3–Si5 2.634 → 2.481", "Si3–Cl1 2.509 → 2.648", "Si4–C1 1.887 → 1.936", "Si6–C2 1.888 → 1.936"], "columns": "atom | place at x = 0, in Å from the defect's middle | move to x = 1, in Å | moments at x = 0 and 1, in μB | Bader charges likewise", "nearest_atoms": ["Cl1 | 0.00 0.00 0.00 | 0.00 0.00 0.01 | 0.02 0.00 | -0.89 -0.89", "Si1 | -1.80 -1.03 0.72 | 0.01 0.01 0.00 | 0.00 0.00 | 2.85 2.85", "Si2 | 0.00 2.08 0.73 | 0.00 -0.01 0.00 | 0.00 0.00 | 2.85 2.85", "Si3 | 0.01 0.00 -2.51 | 0.00 0.00 -0.13 | 0.26 0.00 | 2.42 1.92", "Si4 | -1.53 -0.89 -4.46 | 0.06 0.03 0.03 | 0.07 0.00 | 2.84 2.81", "Si5 | 1.54 -0.89 -4.46 | -0.05 0.03 0.02 | 0.07 0.00 | 2.84 2.82", "Si6 | 0.01 1.77 -4.46 | 0.00 -0.06 0.03 | 0.07 0.00 | 2.84 2.82", "C1 | -3.08 -1.78 -5.06 | 0.02 0.01 0.01 | 0.01 0.00 | -2.86 -2.85", "C2 | 0.00 3.56 -5.06 | 0.00 -0.02 0.01 | 0.01 0.00 | -2.86 -2.85"]}, "curves_in_HSE06": {"columns": "x | Q in u½Å | the cell's energy in eV above its own minimum, of Cl_C(0) | of Cl_C(-1). Brackets mark a point that the curve leaves out, as one charge's electrons are changing their state there or before it, and a dash one that wasn't obtained.", "points": ["-3.49 | -3.55 | (3.579) | –", "-2.05 | -2.08 | (1.104) | –", "-1.25 | -1.27 | 0.565 | (1.195)", "-0.57 | -0.58 | 0.126 | 0.757", "0.00 | 0.00 | 0.000 | 0.356", "0.25 | 0.25 | 0.027 | 0.213", "0.50 | 0.51 | 0.111 | 0.100", "0.75 | 0.76 | 0.256 | 0.027", "1.00 | 1.02 | 0.465 | 0.000", "1.58 | 1.61 | (0.608) | 0.170", "2.07 | 2.11 | – | 0.630", "2.55 | 2.60 | – | 1.424", "3.04 | 3.09 | – | 2.623"]}, "host_crystal": {"primitive_cell_Å": ["3.0779 0.0000 0.0000", "-1.5390 2.6655 0.0000", "0.0000 0.0000 10.0772"], "supercell_matrix": [[0, 4, 0], [2, -1, -1], [-5, -2, 0]], "nearest_image_Å": 12.3, "means_over_directions_in_r²SCAN": {"optical_permittivity": 6.64, "static_permittivity": 10.0, "mean_longitudinal_optical_phonon_meV": 121}, "masses_of_one_band_and_valley_in_HSE06": {"electron": {"density_of_states": 0.35, "harmonic_mean": 0.34}, "hole": {"density_of_states": 1.6, "harmonic_mean": 0.68}}}, "notes_on_the_results": {"notes_with_values_in_HSE06_unless_they_name_another_method": ["In r²SCAN the carrier changes its orbital on the defect between the minima. The curves keep to one orbital, so barriers beyond that change are less sure."]}, "run_times": ["HSE06 relaxation and search for lower electronic states in our DFT code, 3 runs (160 atoms): 24 to 30 s each on one H200.", "HSE06 in our DFT code: both charges' relaxations, the points of both curves, and the searches for lower electronic states (160 atoms): 146 s on one H200.", "HSE06 relaxation of the perfect supercell, and band edges in the primitive cell, in our DFT code (160 atoms): 12 s on one H200.", "HSE06 electron–phonon couplings with the band edges in our DFT code (160 atoms): 106 s on one H200.", "DD-r²SCAN in our DFT code: both charges' relaxations, the points of both curves, and the searches for lower electronic states (160 atoms): 189 s on one H200.", "DD-r²SCAN relaxation of the perfect supercell, and band edges in the primitive cell, in our DFT code (160 atoms): 15 s on one H100.", "HISS in our DFT code: both charges' relaxations, the points of both curves, and the searches for lower electronic states (160 atoms): 172 s on one H200.", "HISS relaxation of the perfect supercell, and band edges in the primitive cell, in our DFT code (160 atoms): 33 s on one H200.", "r²SCAN in our DFT code: both charges' relaxations, the points of both curves, and the searches for lower electronic states (160 atoms): 647 s on 32 vCPUs (AMD EPYC).", "r²SCAN relaxation of the perfect supercell, and band edges in the primitive cell, in our DFT code (160 atoms): 17 s on 32 vCPUs (AMD EPYC)."]}